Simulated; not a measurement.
{"formula": "ZrNiSi2", "space_group": "Immm", "property": "relaxed structure and formation energy", "method": {"name": "r²SCAN", "program": "dft", "known_error": "On alloys and other crystals with few anions or none in our tests, it missed measured formation enthalpies by 0.05 eV per atom and volumes by 1.5% on average. Its competing phases and elements may have used any of our builds. Put on one zero, their energies agreed within 0.13 meV per atom in nine of ten, but about one magnetic run in fifty ended in another state."}, "notes": ["A learned potential took the relaxation's first steps, and DFT finished it. No distortion of lower symmetry was looked for, except any that an order of spins or orbitals brings, so the crystal may be unstable against one.", "The hull is built from a list of measured and predicted phases of these elements, in the same method. Most of those were relaxed by a learned potential and then loosely by DFT, which in a few left the potential's cell as it was.", "In our tests the cohesive energies of 22 transition metals missed by 0.4 eV per atom on average, and a compound carries its elements' errors in proportion.", "The states at the Fermi level are averaged over about 0.1 eV.", "A label such as Zr1 counts that element's sites, in the structure's order.", "The formation energy is relative to ω-Zr (lower in r²SCAN than its usual form), ferromagnetic fcc Ni and diamond Si."], "structure": {"cell": {"a": 3.867, "b": 7.965, "c": 15.253}, "sites": [["Zr", "4g", 0, 0.2498, 0], ["Zr", "4i", 0, 0, 0.2], ["Ni", "8l", 0, 0.2494, 0.3527], ["Si", "4i", 0, 0, 0.4218], ["Si", "4j", 0.5, 0, 0.0745], ["Si", "8l", 0, 0.3395, 0.2004]], "relaxed_in": "r²SCAN", "before_relaxation": {"source": "a calculated one from the Alexandria database", "space_group": "Immm", "cell": {"a": 3.892, "b": 8.008, "c": 15.36}, "sites": [["Zr", "4g", 0, 0.2505, 0], ["Zr", "4i", 0, 0, 0.1996], ["Ni", "8l", 0, 0.2499, 0.3526], ["Si", "4i", 0, 0, 0.4222], ["Si", "4j", 0.5, 0, 0.0744], ["Si", "8l", 0, 0.3414, 0.1997]]}}, "values": {"formation_energy_eV_per_atom": -0.738, "energy_above_hull_meV_per_atom": 43, "cohesive_energy_eV_per_atom": 5.66, "band_gap_eV": 0.0, "states_at_fermi_level_per_eV_per_atom": 0.28, "unenhanced_sommerfeld_coefficient_mJ_per_K2_per_mol_of_atoms": 0.67, "density_g_per_cm3": 5.83, "volume_Å3_per_atom": 14.68, "magnetic_order": "none", "dimensions_of_bonding": 3, "is_polar": false, "nearest_neighbours_Å": {"Ni–Si": 2.21, "Si–Si": 2.27, "Zr–Si": 2.7, "Zr–Ni": 2.89}, "neighbours": {"Zr1": "4 Ni at 2.96 Å, 10 Si (4 at 3.00, 4 at 3.02 and 2 at 3.14 Å) and 2 Zr at 3.64 Å", "Zr2": "8 Si (2 at 2.70, 2 at 2.72 and 4 at 2.77 Å), 6 Ni (4 at 2.89 and 2 at 3.06 Å) and 2 Zr at 3.64 Å [1 more Si at 3.38 Å]", "Ni": "5 Si at 2.21 to 2.43 Å and 5 Zr (2 at 2.89, 2 at 2.96 and 1 at 3.06 Å)", "Si1": "2 Ni at 2.25 Å, 1 Si at 2.38 Å and 4 Zr at 3.02 Å [4 more Si at 2.97 Å]", "Si2": "1 Si at 2.27 Å, 2 Ni at 2.28 Å and 6 Zr (2 at 2.72 and 4 at 3.00 Å)", "Si3": "3 Ni (2 at 2.21 and 1 at 2.43 Å), 3 Si (1 at 2.56 and 2 at 2.84 Å) and 4 Zr (1 at 2.70, 2 at 2.77 and 1 at 3.14 Å) [2 more Si at 2.97 Å]"}, "shortest_distances_of_other_pairs_Å": {"Ni–Ni": 3.68}, "lowest_mixture_of_other_formulas": [{"formula": "ZrNi2Si3", "space_group": "I4/mmm", "share_of_atoms": 0.75, "formation_energy_eV_per_atom": -0.715, "structure_is_from": "Alexandria"}, {"formula": "ZrSi", "space_group": "Cmcm", "share_of_atoms": 0.25, "formation_energy_eV_per_atom": -0.98, "structure_is_from": "the Materials Project"}], "energy_above_that_mixture_meV_per_atom": 43}, "notes_on_the_results": {"notes": ["Another structure of this formula, one from Alexandria in space group Cmcm, lies 34 meV per atom below the crystal. That structure has a formation energy of −0.772 eV per atom and 14.5 Å³ per atom, and is listed with 8 atoms in its primitive cell. On its own mesh of k-points, that structure's gap is zero in r²SCAN.", "No lower state came from starting with parallel or opposed spins.", "It has no gap, as the valence and conduction bands overlap, by at least 0.39 eV."]}, "run_times": {"relaxation_and_ground_state": ["The learned potential PET-OMat, first guess at the structure, which DFT may not use (16 atoms): 10 s on 4 vCPUs (AMD EPYC).", "r²SCAN single point, 4 runs (16 atoms): from 17 s (160 k-points, light settings) to 30 s (48 k-points, spin-polarised) on 4 vCPUs (Intel Xeon), summing to 89 s.", "r²SCAN single point, 9 runs: from 9 s (16 atoms, 135 k-points, spin-polarised, light settings) to 51 s (32 atoms, 96 k-points, spin-polarised, light settings) on 16 vCPUs, summing to 3.0 min.", "r²SCAN relaxation (16 atoms, 192 k-points, 6 steps): 28 s on 16 vCPUs (Intel Xeon).", "r²SCAN single point with band energies, 4 runs (16 atoms, 192 k-points): from 6 s (bands at 44 k-points) to 37 s (bands at 590 k-points) on 16 vCPUs, summing to 66 s.", "Together these used 79 vCPU-minutes."]}}